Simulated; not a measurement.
{"formula": "Na3Si17", "space_group": "Fd-3m", "property": "electric field gradients and quadrupole couplings", "method": {"name": "r²SCAN", "program": "dft", "known_error": "In our tests on 74 crystals, 83 quadrupole couplings of various elements lay typically 10% from the measured ones, and within 25% four times in five, though small ones can be far off."}, "notes": ["The gradients are for atoms at rest. Vzz is the tensor's principal value of largest size. A coupling is the size of eQVzz/h, for the isotope's tabulated quadrupole moment Q (Stone, IAEA, INDC(NDS)-0833, 2021). A site's number counts its element's sites in the structure's order."], "caution": "Some of these results are doubtful; see the notes after them.", "structure": {"origin_choice": 2, "cell": {"a": 14.716}, "sites": [["Na", "8a", 0.125, 0.125, 0.125], ["Na", "16d", 0.5, 0.5, 0.5], ["Si", "8b", 0.375, 0.375, 0.375], ["Si", "32e", 0.2821, 0.2821, 0.2821], ["Si", "96g", 0.0674, 0.0674, 0.8712]], "relaxed_in": "r²SCAN", "starting_structure": "a measured one from the Crystallography Open Database"}, "values": {"sites": {"Na1": {"Vzz_1e21_V_per_m2": 0.0}, "Na2": {"Vzz_1e21_V_per_m2": -0.26, "asymmetry": 0.0, "Vzz_axis": "along ⟨111⟩ (towards a neighbouring Si)", "isotope": "23Na", "quadrupole_coupling_size_MHz": 0.656, "highest_NQR_line_MHz": 0.328}, "Si1": {"Vzz_1e21_V_per_m2": 0.0}, "Si2": {"Vzz_1e21_V_per_m2": 0.24, "asymmetry": 0.0}, "Si3": {"Vzz_1e21_V_per_m2": -0.59, "asymmetry": 0.35}}}, "ground_state": {"method": "r²SCAN", "program": "dft", "energy_above_hull_meV_per_atom": 21, "magnetic_order": "none"}, "notes_on_the_results": {"notes": ["At Na2, a coarser mesh of k-points changes the gradient by 8%.", "At Si2 and Si3, a coarser mesh of k-points may change the gradient by up to a quarter, or by 0.04 × 10²¹ V/m² where it is small.", "The remaining notes are on the crystal's structure and ground state.", "The ground state's Fermi level lies about 0.8 eV above a gap of about 1.0 eV, with 6 electrons between them for every 40 atoms."]}, "run_times": {"this_property": ["r²SCAN single point with electric field gradients, 2 runs (40 atoms): 7 s (5×5×5 k-mesh) and 9 s (4×4×4 k-mesh) on 16 vCPUs (AMD EPYC)."]}}